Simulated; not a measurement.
{"formula": "Cu7Ag", "space_group": "C2/m", "property": "optical response and colour of a metal", "method": {"name": "r²SCAN", "program": "dft", "known_error": "In our tests on 21 metals, its reflectance near 633 nm missed the measured one by 4 percentage points in the median, but by 19 to 28 in copper, TiN and AuAl₂, and in an earlier test by 38 in VN."}, "notes": ["The spectrum is that of independent particles, without local fields or spin–orbit coupling. The free electrons' damping isn't calculated, but taken as 0.1 eV. The transitions between bands are smeared by 0.1 eV, and their lifetimes, which would smooth peaks and dips, are left out.", "A reflectance is a flat surface's at normal incidence, and the colour is that of its mirror reflection in daylight. They and ε are means over polarisations. The film is free-standing and has that mean ε, and the sunlight is AM1.5G. The sphere is far smaller than the wavelength, and a value for a range is a mean over photon energy.", "r²SCAN puts the filled d bands of Cu too high, so any transitions from them begin too low, in a true metal by some tenths of an eV.", "The lowest plasmon is taken as the first energy at which ε₁ rises through zero with an ε₂ under 2, or under 5 if that zero is sharp."], "structure": {"cell": {"a": 10.991, "b": 2.618, "c": 8.626, "beta": 128.06}, "sites": [["Cu", "2a", 0, 0, 0], ["Cu", "4i", 0.131, 0, 0.3676], ["Cu", "4i", 0.2587, 0, 0.7651], ["Cu", "4i", 0.3751, 0, 0.1208], ["Ag", "2d", 0, 0.5, 0.5]], "relaxed_in": "r²SCAN", "starting_structure": "a calculated one from the Open Quantum Materials Database"}, "values": {"unscreened_plasma_energy_of_free_electrons_eV": 8.7, "polarisation_of_plasmon_and_onset": "none, as they are those of the mean ε", "lowest_plasmon_eV": null, "interband_onset_eV": null, "reflectance_percent": {"450 nm": 57, "550 nm": 66, "633 nm": 72, "650 nm": 74}, "permittivity_at_633_nm": {"ε1": -10, "ε2": 7.8}, "interband_ε2": {"0.5 eV": 13, "0.75 eV": 3.2, "1 eV": 1.4, "1.25 eV": 0.74, "1.5 eV": 0.51, "2 eV": 7.1, "3 eV": 6.6, "5 eV": 6.4}, "plasmonic_quality_−ε1/ε2_at_633_nm": 1.3, "colour_CIELAB": {"L*": 85, "a*": 1, "b*": 9, "C*": 9}, "sunlight_absorbed_by_an_opaque_piece_percent": 19, "daylight_through_a_10_nm_film_percent": 41, "width_of_hyperbolic_range_eV": 0.0, "absorption_of_a_small_sphere_in_water_um2_per_um3": {"400 to 700 nm": 29, "700 to 1350 nm": 1.1}, "mean_interband_ε2_from_800_to_2500_nm": 2.5}, "ground_state": {"method": "r²SCAN", "program": "dft", "energy_above_hull_meV_per_atom": 58, "magnetic_order": "none"}, "notes_on_the_results": {"notes": ["The DFT code found the electrons' ground state again for the spectrum, with its own PAW datasets, at the structure that an earlier build had relaxed. The spectrum's ε₁ includes, at each photon energy, the part from the empty bands above those that are summed, and from the atoms' cores where their datasets allow that.", "The mean ε₁ first rises through zero at 9.38 eV, but with an ε₂ of 2.1 that is too damped to count as a plasmon. With such a loss a zero counts only if its width is under a fifth of its energy, and this one's width is more than that energy. The mean ε has no plasmon up to 21 eV.", "Up to 8 eV, the mean ε₂ of the transitions between bands has local peaks of 7.4 at 2.2 eV and 6.9 at 4.7 eV. It is already over 1 at 0.3 eV, the lowest energy that is looked at, so no onset is given. But it falls under 1 higher up. Counting only energies below 5 eV, it stays there longest from 1.13 eV, and that stretch ends at 1.63 eV.", "Between 0.5 and 5 eV, a small sphere of it in water absorbs with its most prominent peak at 3.88 eV, where its cross-section for each volume is 69 μm² per μm³ and ε is −1.7 + 5.2i for the polarisation that absorbs most. The sphere's plasmon needs ε₁ near −3.5 and a small ε₂.", "The remaining notes are on the crystal's structure and ground state.", "Another structure of this formula, one from OQMD in space group Pmmm, lies 7 meV per atom below the crystal."]}, "run_times": {"this_property": ["r²SCAN single point with independent-particle optics (8 atoms, 625 k-points, 32 empty bands, k·p interpolation between the k-points): 53 s on 16 vCPUs (Intel Xeon)."]}}